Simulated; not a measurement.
{"film": "Co", "face": "Co(0001)", "precursor": "Co(CH2CHCH2)(CO)3", "co_reactants": ["(CH3)2NNH2"], "about": "A calculated cycle of thermal atomic layer deposition (ALD), in growth on one face of the film itself, so it says nothing of nucleation on another material. Its values are calculated, and use a measurement only where they say so. The precursor and the process may never have been tried, and volatility wasn't calculated. * marks an adsorbed species, (g) a gas and (s) a solid. Formulas show which atoms are joined, and no multiple bonds.", "caveat": "In rev-vdW-DF2's tests of this slab with Cl, CO and an adatom, a finer k-mesh than the energies' moved an energy of adsorption by up to 0.02 eV (1.2%), a wider cell (where the site was the same) by 0.01 eV (0.7%), and more held layers by 0.02 eV (0.9%), where the percentages are of those energies' mean size. r²SCAN+rVV10 makes the clean slab a stronger magnet than rev-vdW-DF2 does (1.80 μB an atom against 1.67), and can stand apart on it: counted from CH₄ and H₂, it puts a C atom 0.67 eV higher, against at most 0.13 on the pure metals without spin.", "series": ["Thermal ALD on Co(0001) with (CH3)2NNH2, in which the metal's precursor changes", "Thermal ALD on Co(0001) from Co(CH2CHCH2)(CO)3, in which the co-reactant changes", "Thermal ALD from Co(CH2CHCH2)(CO)3 and (CH3)2NNH2, in which the film or its face changes"], "conditions": "Co(CH2CHCH2)(CO)3 at 10 Pa for 2 s, then (CH3)2NNH2 at 100 Pa for 10 s, each followed by 5 s in vacuum.", "method": {"slab": "The slab was cut from the crystal at rev-vdW-DF2's lattice (a = 2.478, c = 4.003 Å), and is 6.0 Å thick, with its lowest 50% of atoms held. It's a magnet in rev-vdW-DF2, with up to 1.7 μB on an atom, and the learned potentials that proposed its structures take no spin.", "dft": "Plane-wave PAW DFT in our DFT code. Each adsorbed fragment and each step was calculated alone on a slab about 11 to 14 Å wide. Learned potentials proposed poses and paths, and rev-vdW-DF2 gave the structures and the adsorbates' harmonic vibrations. r²SCAN+rVV10, optB88-vdW and RPBE are single points on those. optB88-vdW is close kin to rev-vdW-DF2, so their agreement shows little. RPBE has no dispersion, and can leave a molecule unbound on those structures, which acts as a false barrier to its landing, so its kinetics means little for bulky precursors.", "network": "The steps were listed by rule: the loss of each ligand, the scissions of small fragments, chosen transfers of H and of ligands, and the ways to volatile products. A step outside that list may be faster. A metal complex or silane that any of our cycles doses is taken only in the pose in which it lands, even where a step makes it on the face. Some have a form that is lower by 0.2 to about 2 eV, so such a step can be far too slow. A larger ligand breaks down only by the one or two routes that a rough search with the learned potential PET-MAD found easiest, and takes H in one order. That choice matters: for one Ru precursor, adding other cycles' carbon fragments cut the growth 7 to 600 times, and the precursor's own deposition thousands of times.", "rates": "Harmonic transition-state theory, on the adsorbates' own modes less a saddle's lowest, with those under 50 cm⁻¹ raised to that, and ideal gases with their full entropy. There's no tunnelling, and equivalent paths count once. Diffusion and a molecule's landing in its adsorbed state are assumed to have no barrier. An atom joins or leaves a solid, with no barrier, as a bare adatom. On a flat face a lone one usually lies well above the solid, so the last ligand may leave more easily at a real step or island. A metal atom can also do so with one of the face's O, as at a kink, and in a further run with one halogen. Either can give etching, which may or may not be real. Where DFT's layers of a compound film's own elements, or of Al or Zn, gather into islands, atoms also pass straight between those and the solids, which can speed etching as well as growth, though a step's values are a lone adatom's. Other atoms first have to leave theirs.", "simulation": "Our own mean-field rate equations, with 15 sites a nm² and nothing fitted to measurements, ran from the clean face for up to 100 cycles. Residues can go on building up for thousands, so even a growth that isn't marked as still changing may later fall, or stop. By-products never return, one with a metal, Si or B but no C or H leaves no faster than its vapour pressure in that functional allows (where it isn't also a reactant, and the calculated solids and 100 Pa of O2 can make it up; RPBE's is often many powers of ten above the others', and can give false etching), and the face keeps its structure. In a cycle, residues stay on top and block the face, and a solid that their chemical potentials favour is only noted. The precursor was also run by itself, on the steps that all its cycles on this face share, and once more with its metal's carbides, nitrides, oxides and phosphides free to grow and one atomic layer of the film within reach. Any carbon of its own can also become graphite, with no barrier, in a third such run, and in no other. In those three its own O, and its N except on a nitride, are crowded as its other fragments are. No other solid has a surface of its own, so the model can miss the growth of an oxide that ends a real window. The cycles ended sooner only where they repeated exactly, or were very slow to integrate. Any others are marked as still changing if their deposit varied by over 5% plus 0.005 atoms a nm² in the last 30, unless they swing. A swing's mean can depend on the time steps. Bare foreign adatoms that are under 1e-20 a site name no solid, unless the face also holds islands of them, or bare carbon chains.", "crowding": "A fragment's binding weakens as in DFT's layers of it, or of one with the same two or more atoms other than H, and steeply beyond the densest, which a small cell can make too sharp for a large ligand. Any other, and NH3, is raised by the layer's spreading pressure times its van der Waals footprint, and if it's volatile by at most its binding. Any attraction in DFT's layers is left out, unless single atoms gather into islands. A gas with a calculated vapour pressure counts as volatile above 1e-4 Pa, a sharp switch that can itself start or stop the growth. Only this cycle's own layers lend their curves, so another cycle on this face may crowd the same fragment differently. A molecule that may lie on top of the layer takes almost no room, so one that evaporates slowly can pile up past a layer. A metal complex's saddle is raised as its reactants are, and any other by the mean of its two sides. There are no hydrogen bonds between unlike species, so NH3 and H2O are hindered too much. In 5678 of our rev-vdW-DF2 calculations of a fragment or a saddle in a layer of another, made after this rule was chosen, the mean rise was 0.52 eV, and 0.80 eV by this rule, whose mean error was 0.50 eV (77% of the rises' mean size). 40% of those layers were of O, CO, Cl or F, and 75% on pure metals. A full layer can jam, since a step's products need their whole size in it, which can give a false lack of growth. Growth can be very sensitive to those sizes: making one residue 7% smaller cut one cycle's a hundredfold, and giving fragments that differ only in H their own sizes, in place of one, moved some onsets by over 200 K, in several functionals alike. The model also assumes that H crowds only H, that bare metal atoms crowd only each other, that a co-reactant's own O, N, halogen, Si, B, Al or Zn species crowd only each other (but for O beside a halide or oxide precursor), and that all the rest crowd each other. In DFT's layers those groups do crowd each other. The assumption stands in for a real layer's defects and for reactions on top of it, so the groups' amounts can add up to more than a real face holds. One further run has a single group. Where a layer was calculated in two cells, and its lone fragment binds more strongly in the wider one than in the narrower, that gain is left out, as is any smaller repulsion."}, "checks_against_measurements": ["This model missed our pass mark against published processes (70% of each outcome right, and temperatures within 50 K, better than guessing their median and 75% in order). So did an earlier version, whose cases guided its changes. It ran at its own doses, on flat faces, and is fitted to no case, but wasn't built blind to any. Growth counted, self-limited or not, at any temperature that the paper tried, unless one foreign solid stayed favoured. The figures are rev-vdW-DF2's. Its new cases are too few for a pass. Of 6 processes that grew the metal, it grew it in 3, but all of those are just old cases with one more dose. In 6 that grew an oxide or a nitride, it grew no metal, but nothing else either. For 7 precursors, its temperatures of decomposition were a mean 219 K from the published ones (42% of the absolute temperature; +162 K with its sign), or 120 K (23%; +40 K) if their carbon can become graphite, against 85 K for guessing their median. Many of the published ones are only upper bounds, and one is disputed. On the old cases, which are no test of the changes, it grew the metal in 19 of the 24 that did (RPBE in 4, and rev-vdW-DF2 in 2 if every adsorbate crowds every other), and wrongly in 3 of the 11 that didn't. It was off by 78 K (16%; +58 K) in 18 lowest reported temperatures of growth, against 47 K for guessing, and by 267 K (50%; +255 K) in 8 of decomposition, or 126 K (24%; +37 K) with graphite, against 86 K. Temperatures outside 50 to 650 °C count as those ends, and without graphite 9 of the 15 precursors didn't decompose below 650 °C. Most of the processes that grew the metal burn the ligands of Ru, Rh or Ir, and none confirms the model's growth from a chloride, or of a silicide or an aluminide.", "The model also missed our pass mark on published processes for Co, Cu, Ni, Pt, W and four nitrides, with no silicide or aluminide among them. They were listed beforehand, but the model was then changed after runs on closely related cycles, and a few weren't calculated. In rev-vdW-DF2 it grew the metal in 13 of 15 that did (7 if every adsorbate crowds every other, and 4 in RPBE), though two of those were only a Cu precursor's own decomposition. The count stayed at 13 until more of nitrogen's steps were added, which made it 14, but that came after these results had been seen, so the gain is no test. It grew the metal in just 2 of 12 more that had been set aside as poorer tests. It grew a conducting nitride in 2 of 10 that did, and only from 450 °C. Of 28 that gave an oxide, another nitride or nothing, it wrongly grew the conductor in 11 (4 with that crowding), and nothing in 14. With O₂ or O₃ as the only co-reactant, all 12 processes of Co, Cu, Ni and W really gave oxides, but it gave the metal in 7. It was off by a mean 122 K (23% of the absolute temperature; +89 K with its sign) in 11 lowest reported temperatures of growth, most of all on the nitrides, against 79 K for guessing their median. In 11 temperatures of decomposition, many only bounds and none on Cu or Ni, it was off by 264 K (51%; +264 K), or 135 K (26%; +84 K) with graphite, against 66 K. Those figures count as 650 °C the 2 that didn't grow below that, and the 7 that didn't decompose (1 with graphite).", "Against the tabulated enthalpies of 26 whole reactions of 12 precursors (halides, carbonyls and RuO₄), for each molecule of precursor, the mean absolute error was 1.57 eV (47% of the mean size) in rev-vdW-DF2, 1.59 (47%) in r²SCAN+rVV10, 1.94 (57%) in optB88-vdW and 1.76 (52%) in RPBE. Every one was too far uphill in every method, so the methods' spread doesn't show this error. VASP repeated three of them in all but RPBE, and was a further 0.05 to 0.36 eV uphill (2% to 13% of the error). In rev-vdW-DF2, 93 differences between them of over 0.3 eV (5.1 on average) were 15% off, and 95% had the right sign. So rev-vdW-DF2 missed our pass mark (0.5 eV and 15%). For 3 that burn two precursors' ligands, the mean absolute error was 5.53 eV (8.9% of the mean size) in rev-vdW-DF2, 4.46 (7.1%) in r²SCAN+rVV10, 5.67 (9.1%) in optB88-vdW and 4.88 (7.8%) in RPBE. So rev-vdW-DF2 missed our pass mark (the same).", "Against 15 barriers of small molecules on Ru, Rh, Ir and NiAl, derived from measurements (three are those of functionals that match molecular beams, one of them RPBE), the mean absolute error was 0.41 eV (46% of the mean size) in rev-vdW-DF2, 0.50 (55%) in r²SCAN+rVV10, 0.35 (39%) in optB88-vdW and 0.16 (18%) in RPBE. On average rev-vdW-DF2 put the 7 from the gas 0.56 eV (77%) too low, the 5 splittings on the surface 0.29 eV (31%) too low and the 3 recombinations 0.28 eV (22%) too high. In rev-vdW-DF2, 29 differences between them of over 0.2 eV (0.87 on average) were 58% off, and 86% had the right sign. So rev-vdW-DF2 missed our pass mark (0.2 eV and 25%, with differences under 50% off and 85% right in sign). RPBE met it. Trends between faces are barely tested. No measured case had a halogen, a precursor or a large ligand, or was on Mo or a silicide.", "Against 9 binding energies of H, O and small molecules on Ru, Rh and Ir, derived from measurements, the mean absolute error was 0.33 eV (29% of the mean size) in rev-vdW-DF2, 0.49 (43%) in r²SCAN+rVV10, 0.33 (29%) in optB88-vdW and 0.29 (25%) in RPBE. In rev-vdW-DF2, all of them were too strong. RPBE's error is mostly that of NH₃ and two alkanes, which it binds too weakly or not at all. In rev-vdW-DF2, 7 differences between them of over 0.2 eV (0.61 on average) were 25% off, and 100% had the right sign. So rev-vdW-DF2 missed our pass mark (0.2 eV and 25%, with differences under 50% off and 85% right in sign). Trends between faces are barely tested. No measured case had a halogen, a precursor or a large ligand, or was on Mo or a compound."], "this_network": {"fragments": 82, "steps": {"with a saddle": 136, "with no saddle on their lowest proposed path": 3, "with an estimated top": 1, "left out for want of a value": 1}, "layers": 17, "left_out": ["CH3NH2* → CH3* + NH2*"]}, "how_steps_are_given": "Each functional's list is the reaction energy and the barrier (electronic, in eV), and log10 of the rate constant per second at 200, 300 and 400 °C. All are for the bare face, and count from reactants that lie apart, so crowding changes them. A rate is the constant times each reactant's coverage, and a landing's is for one site at its dose's pressure. The bonds and the prefactor are rev-vdW-DF2's, and the prefactor goes with the electronic barrier at 300 °C. The lists of fastest steps rank only scissions, chosen transfers and desorption, and not additions or most other reverse steps, which may be faster.", "cycle": {"simulation": "rev-vdW-DF2's at 400 °C", "outcome": "no growth of Co, with solid C favoured", "route": "A closed route for one unit of film, which doesn't run at any useful rate. It's pieced together from the commonest steps in any of that simulation's cycles, with a preference for taking up a co-reactant and for ordinary by-products.", "net": {"reaction": "Co(CH2CHCH2)(CO)3(g) + 1/6 (CH3)2NNH2(g) → Co(s) + 3/2 CH2CCH2(g) + 3/2 CO2(g) + 1/3 HCN(g)", "electronic energy, and free energy at 200, 300 and 400 °C with each gas at 1 bar, in eV": {"rev-vdW-DF2": [1.49, -0.07, -0.36, -0.65], "r²SCAN+rVV10": [1.43, -0.42, -0.71], "optB88-vdW": [1.51, -0.05, -0.34, -0.63], "RPBE": [1.09, -0.47, -0.76, -1.05]}, "by_other_methods": {"about": "Enthalpy at 298 K, partly from measurement. The gases and the solid's free atoms are in each method, in Gaussians, with rev-vdW-DF2's vibrations. The atoms condense by their elements' measured enthalpies of sublimation (CRC Handbook, 2000), and a compound forms from its elements in rev-vdW-DF2. It has no spin–orbit coupling, whose lowering of a heavy atom would put deposition further downhill. No rate or simulation uses it. Against the tabulated enthalpies of 12 reductions of gaseous halides and oxides by H₂, the mean absolute error was 0.46 eV (20% of the mean size) in ωB97M-V, 0.55 (23%) in ωB97M(2) and 0.35 (15%) in CCSD(T). So ωB97M-V missed our pass mark (0.5 eV and 15%). On the 26 reactions by which the slabs' methods were checked, the mean absolute error was 0.72 eV (21% of the mean size) in ωB97M-V, 0.85 (25%) in ωB97M(2) and 0.32 (9.4%) in CCSD(T). On the 3 that burn ligands, the mean absolute error was 1.68 eV (2.7% of the mean size) in ωB97M-V, 1.68 (2.7%) in ωB97M(2) and 0.32 (2.1%) in CCSD(T) (on the 1 that gave a value). No scored case had Rh or Ir. The double hybrid ωB97M(2) can break down on Ni and Co complexes: it gives 4.0 eV for Ni(CO)4 → Ni + 4 CO, over twice CCSD(T)'s 1.9. No scored case had Co.", "enthalpy_at_25_°C_eV": {"ωB97M-V": -0.07, "ωB97M(2)": 3.77}}}, "doses": [{"dose": "Co(CH2CHCH2)(CO)3", "sum": "Co(CH2CHCH2)(CO)3(g) + H* → Co(s) + 3/2 CH2CCH2(g) + 3/2 CO2(g)", "steps": [{"step": "Co(CH2CHCH2)(CO)3(g) → Co(CH2CHCH2)(CO)3*", "rev-vdW-DF2": [-2.64, 0.0, 3.8, 3.7, 3.7], "r²SCAN+rVV10": [-2.75, 0.0, 3.8, 3.7, 3.7], "optB88-vdW": [-2.46, 0.0, 3.8, 3.7, 3.7], "RPBE": [-0.22, 0.0, 0.7, 0.2, -0.1]}, {"step": "Co(CH2CHCH2)(CO)3* → Co(CH2CCH2)(CO)3* + H*, with no saddle by assumption", "note": "Many starts of Co(CH2CHCH2)(CO)3* fell apart as they relaxed on the learned potential PET-MAD, so the simulation lets it split and rejoin with no saddle, beside any path that has one. DFT didn't test that.", "reaction_energy_eV": {"rev-vdW-DF2": -0.31, "r²SCAN+rVV10": -0.22, "optB88-vdW": -0.15, "RPBE": 0.38}}, {"step": "Co(CH2CCH2)(CO)3* → Co(CH2CCH2)(CO)2* + CO*", "rev-vdW-DF2": [0.15, 11.8, 12.1, 12.2], "r²SCAN+rVV10": [0.06, 0.27, 10.5, 11.0, 11.3], "optB88-vdW": [-0.14, 0.14, 11.9, 12.1, 12.3], "RPBE": [-0.45, 0.03, 13.0, 13.0, 13.1], "bonds_at_the_saddle": "Co–O 2.70 Å", "log10_prefactor": 13.3}, {"step": "Co(CH2CCH2)(CO)2* → Co(CH2CCH2)(CO)* + CO*", "rev-vdW-DF2": [-0.26, 0.07, 12.2, 12.4, 12.5], "r²SCAN+rVV10": [-0.28, 0.06, 12.4, 12.5, 12.6], "optB88-vdW": [-0.28, 0.02, 12.8, 12.8, 12.9], "RPBE": [-0.43, 0.0, 13.0, 13.1, 13.1], "bonds_at_the_saddle": "Co–O 2.44 Å", "log10_prefactor": 13.0}, {"step": "Co(CH2CCH2)(CO)* → Co(CH2CCH2)* + CO*", "rev-vdW-DF2": [0.33, 0.49, 8.0, 9.0, 9.6], "r²SCAN+rVV10": [0.0, 0.41, 8.9, 9.7, 10.2], "optB88-vdW": [0.33, 0.44, 8.6, 9.4, 10.0], "RPBE": [0.21, 0.33, 9.7, 10.3, 10.8], "bonds_at_the_saddle": "Co–C 2.96 Å", "log10_prefactor": 13.3}, {"step": "Co(CH2CCH2)* → Co* + CH2CCH2*", "rev-vdW-DF2": [0.24, 0.43, 8.1, 9.0, 9.6], "r²SCAN+rVV10": [0.58, 0.69, 5.4, 6.7, 7.7], "optB88-vdW": [0.18, 0.37, 8.8, 9.5, 10.0], "RPBE": [0.12, 0.34, 9.2, 9.8, 10.3], "bonds_at_the_saddle": "Co–C 2.80 Å", "log10_prefactor": 12.8}, {"step": "Co* → Co(s)", "reaction_energy_eV": {"rev-vdW-DF2": -1.03, "r²SCAN+rVV10": -0.95, "optB88-vdW": -0.98, "RPBE": -0.94}}, {"step": "CH2CCH2* → CH2CCH2(g)", "times": "3/2", "rev-vdW-DF2": [1.8, 1.8, -1.7, 1.6, 3.9], "r²SCAN+rVV10": [1.82, 1.82, -1.9, 1.4, 3.8], "optB88-vdW": [1.66, 1.66, -0.2, 2.8, 4.9], "RPBE": [0.64, 0.64, 10.8, 11.9, 12.6], "log10_prefactor": 17.5}, {"step": "CO* + H* → HCO*", "times": "3/2", "rev-vdW-DF2": [1.08, 1.26, -1.4, 1.0, 2.8], "r²SCAN+rVV10": [1.0, 1.27, -1.6, 0.9, 2.6], "optB88-vdW": [1.05, 1.23, -1.2, 1.3, 2.9], "RPBE": [1.19, 1.35, -2.4, 0.3, 2.1], "bonds_at_the_saddle": "C–H 1.12 Å", "log10_prefactor": 12.1}, {"step": "HCO* → CH* + O*", "times": "3/2", "rev-vdW-DF2": [-0.82, 0.65, 6.3, 7.5, 8.3], "r²SCAN+rVV10": [-0.61, 0.76, 5.2, 6.5, 7.5], "optB88-vdW": [-0.83, 0.67, 6.1, 7.3, 8.1], "RPBE": [-0.67, 0.79, 4.8, 6.2, 7.2], "bonds_at_the_saddle": "C–O 1.78 Å", "log10_prefactor": 13.2}, {"step": "CO* + O* → CO2*", "times": "3/2", "rev-vdW-DF2": [1.2, 1.43, -2.2, 0.5, 2.4], "r²SCAN+rVV10": [1.07, 1.16, 0.7, 2.8, 4.4], "optB88-vdW": [1.15, 1.41, -2.0, 0.6, 2.5], "RPBE": [0.49, 1.3, -0.8, 1.6, 3.3], "bonds_at_the_saddle": "O–C 1.59 Å", "log10_prefactor": 13.0}, {"step": "CO2* → CO2(g)", "times": "3/2", "rev-vdW-DF2": [12.5, 12.6, 12.7], "r²SCAN+rVV10": [0.23, 0.23, 11.7, 12.0, 12.1], "optB88-vdW": [0.21, 0.21, 11.9, 12.1, 12.3], "RPBE": [-0.07, 0.0, 13.0, 13.1, 13.1], "log10_prefactor": 14.0}, {"step": "CH* → C* + H*", "rev-vdW-DF2": [0.28, 1.03, 3.3, 5.1, 6.3], "r²SCAN+rVV10": [0.4, 1.22, 1.3, 3.4, 4.9], "optB88-vdW": [0.33, 1.09, 2.7, 4.5, 5.9], "RPBE": [0.44, 1.2, 1.6, 3.6, 5.1], "bonds_at_the_saddle": "C–H 1.66 Å", "log10_prefactor": 14.2}, {"step": "2 C* → C2*", "times": "1/2", "rev-vdW-DF2": [-0.29, 1.16, 1.1, 3.2, 4.8], "r²SCAN+rVV10": [-1.29, 0.87, 4.3, 5.9, 7.0], "optB88-vdW": [-0.31, 1.18, 0.9, 3.1, 4.6], "RPBE": [-0.58, 1.06, 2.2, 4.2, 5.5], "bonds_at_the_saddle": "C–C 1.90 Å", "log10_prefactor": 13.5}, {"step": "C2* + H* → CHC*", "times": "1/2", "rev-vdW-DF2": [-0.48, 0.74, 5.9, 7.3, 8.3], "r²SCAN+rVV10": [-0.34, 0.94, 3.8, 5.6, 6.8], "optB88-vdW": [-0.49, 0.76, 5.7, 7.1, 8.1], "RPBE": [-0.53, 0.78, 5.5, 7.0, 8.0], "bonds_at_the_saddle": "C–H 1.69 Å", "log10_prefactor": 13.9}, {"step": "CHC* + H* → CH2C*", "times": "1/2", "rev-vdW-DF2": [0.21, 0.86, 4.0, 5.7, 6.8], "r²SCAN+rVV10": [0.42, 0.95, 3.1, 4.8, 6.1], "optB88-vdW": [0.1, 0.89, 3.8, 5.5, 6.6], "RPBE": [0.03, 0.87, 3.9, 5.6, 6.7], "bonds_at_the_saddle": "C–H 1.37 Å", "log10_prefactor": 13.2}, {"step": "CH2C* + CH* → CH2CCH*", "times": "1/2", "rev-vdW-DF2": [-0.31, 0.73, 5.1, 6.5, 7.5], "r²SCAN+rVV10": [-0.77, 0.57, 6.8, 7.9, 8.6], "optB88-vdW": [-0.26, 0.77, 4.7, 6.1, 7.2], "RPBE": [-0.36, 0.73, 5.2, 6.5, 7.5], "bonds_at_the_saddle": "C–C 1.85 Å", "log10_prefactor": 12.9}, {"step": "CH2CCH* + H* → CH2CCH2*", "times": "1/2", "rev-vdW-DF2": [0.73, 0.97, 2.3, 4.2, 5.5], "r²SCAN+rVV10": [0.8, 0.99, 2.1, 4.0, 5.3], "optB88-vdW": [0.64, 0.97, 2.3, 4.2, 5.5], "RPBE": [0.64, 0.93, 2.7, 4.5, 5.8], "bonds_at_the_saddle": "C–H 1.21 Å", "log10_prefactor": 12.7}]}, {"dose": "(CH3)2NNH2", "sum": "1/6 (CH3)2NNH2(g) → 1/3 HCN(g) + H*", "steps": [{"step": "(CH3)2NNH2(g) → (CH3)2NNH2*", "times": "1/6", "rev-vdW-DF2": [-1.32, 0.0, 5.0, 5.0, 4.9], "r²SCAN+rVV10": [-1.51, 0.0, 5.0, 5.0, 4.9], "optB88-vdW": [-1.35, 0.0, 5.0, 5.0, 4.9], "RPBE": [-0.09, 0.0, 0.5, 0.5, 0.6]}, {"step": "(CH3)2NNH2* → CH3N(CH2)NH2* + H*", "times": "1/6", "rev-vdW-DF2": [0.79, 5.8, 7.0, 7.9], "r²SCAN+rVV10": [-0.15, 0.89, 4.7, 6.1, 7.1], "optB88-vdW": [-0.04, 0.89, 4.7, 6.1, 7.1], "RPBE": [1.0, 3.5, 5.2, 6.3], "bonds_at_the_saddle": "C–H 1.50 Å", "log10_prefactor": 13.9}, {"step": "CH3N(CH2)NH2* → CH3N(CH)NH2* + H*", "times": "1/6", "rev-vdW-DF2": [-0.12, 0.51, 9.1, 9.9, 10.4], "r²SCAN+rVV10": [-0.09, 0.59, 8.3, 9.2, 9.8], "optB88-vdW": [-0.04, 0.6, 8.2, 9.1, 9.7], "RPBE": [-0.02, 0.61, 8.1, 9.0, 9.7], "bonds_at_the_saddle": "C–H 1.63 Å", "log10_prefactor": 14.3}, {"step": "CH3N(CH)NH2* → CH3NCH* + NH2*", "times": "1/6", "rev-vdW-DF2": [-1.55, 0.43, 9.4, 10.1, 10.6], "r²SCAN+rVV10": [-1.66, 0.62, 7.4, 8.4, 9.2], "optB88-vdW": [-1.62, 0.34, 10.3, 10.8, 11.2], "RPBE": [-1.59, 0.4, 9.7, 10.4, 10.9], "bonds_at_the_saddle": "N–N 1.87 Å", "log10_prefactor": 13.9}, {"step": "CH3NCH* → CH3N* + CH*", "times": "1/6", "rev-vdW-DF2": [-0.42, 0.9, 4.0, 5.6, 6.7], "r²SCAN+rVV10": [-0.02, 1.06, 2.3, 4.2, 5.6], "optB88-vdW": [-0.42, 0.93, 3.7, 5.4, 6.5], "RPBE": [-0.27, 1.03, 2.6, 4.5, 5.8], "bonds_at_the_saddle": "C–N 1.93 Å", "log10_prefactor": 13.5}, {"step": "CH3N* → CH2N* + H*", "times": "1/6", "rev-vdW-DF2": [0.08, 0.71, 6.3, 7.4, 8.2], "r²SCAN+rVV10": [-0.07, 0.63, 7.2, 8.2, 8.8], "optB88-vdW": [0.14, 0.8, 5.4, 6.6, 7.5], "RPBE": [0.23, 0.87, 4.6, 6.0, 7.0], "bonds_at_the_saddle": "C–H 1.50 Å", "log10_prefactor": 13.7}, {"step": "CH2N* → HCN* + H*", "times": "1/6", "rev-vdW-DF2": [-0.21, 0.81, 6.0, 7.3, 8.2], "r²SCAN+rVV10": [-0.38, 0.88, 5.3, 6.7, 7.7], "optB88-vdW": [-0.11, 0.9, 5.1, 6.5, 7.5], "RPBE": [-0.08, 0.93, 4.8, 6.3, 7.3], "bonds_at_the_saddle": "C–H 1.55 Å", "log10_prefactor": 14.4}, {"step": "NH2* → NH* + H*", "times": "1/6", "rev-vdW-DF2": [-0.47, 0.68, 7.5, 8.5, 9.1], "r²SCAN+rVV10": [-0.31, 0.76, 6.7, 7.8, 8.5], "optB88-vdW": [-0.42, 0.76, 6.6, 7.7, 8.5], "RPBE": [-0.29, 0.81, 6.1, 7.3, 8.1], "bonds_at_the_saddle": "N–H 1.35 Å", "log10_prefactor": 14.4}, {"step": "NH* → H* + N*", "times": "1/6", "rev-vdW-DF2": [0.06, 1.19, 2.1, 4.1, 5.5], "r²SCAN+rVV10": [0.38, 1.5, -1.3, 1.3, 3.1], "optB88-vdW": [0.1, 1.23, 1.6, 3.6, 5.1], "RPBE": [0.2, 1.3, 0.8, 3.0, 4.6], "bonds_at_the_saddle": "N–H 1.49 Å", "log10_prefactor": 14.5}, {"step": "CH* + N* → HCN*", "times": "1/6", "rev-vdW-DF2": [0.03, 1.24, -0.1, 2.2, 3.9], "r²SCAN+rVV10": [-0.79, 0.91, 3.4, 5.1, 6.3], "optB88-vdW": [0.06, 1.26, -0.3, 2.0, 3.7], "RPBE": [1.16, 0.8, 3.0, 4.5], "bonds_at_the_saddle": "C–N 1.89 Å", "log10_prefactor": 13.1}, {"step": "HCN* → HCN(g)", "times": "1/3", "rev-vdW-DF2": [1.91, 1.91, -3.1, 0.4, 2.8], "r²SCAN+rVV10": [2.08, 2.08, -4.9, -1.1, 1.5], "optB88-vdW": [1.76, 1.76, -1.4, 1.7, 3.9], "RPBE": [1.01, 1.01, 6.5, 8.3, 9.5], "log10_prefactor": 17.2}]}]}, "competing_reactions": {"fastest_steps_of_each_reactant_and_ligand": {"Co(CH2CHCH2)(CO)3*": [{"step": "Co(CH2CHCH2)(CO)3* → Co(CH2CCH2)(CO)3* + H*, with no saddle by assumption", "values": "as above"}, {"step": "Co(CH2CHCH2)(CO)3* → Co(CO)3* + CH2CHCH2*", "rev-vdW-DF2": [-0.56, 0.27, 10.9, 11.4, 11.7], "r²SCAN+rVV10": [-0.93, 0.14, 12.3, 12.5, 12.6], "optB88-vdW": [-0.45, 0.27, 11.0, 11.4, 11.7], "RPBE": [-0.43, 0.2, 11.7, 12.0, 12.2], "bonds_at_the_saddle": "Co–C 2.49 Å", "log10_prefactor": 13.7}, {"step": "Co(CH2CHCH2)(CO)3* → Co(CH2CHCH2)(CO)2* + CO*", "rev-vdW-DF2": [-0.52, 10.9, 11.2, 11.4], "r²SCAN+rVV10": [-0.36, 0.26, 9.8, 10.3, 10.6], "optB88-vdW": [-0.48, 11.1, 11.4, 11.6], "RPBE": [-0.55, 11.1, 11.3, 11.5], "bonds_at_the_saddle": "Co–O 2.21 Å", "log10_prefactor": 12.5}, {"step": "Co(CH2CHCH2)(CO)3* → Co(CH2CHCH2)(CO)3(g)", "rev-vdW-DF2": [2.64, 2.64, -9.7, -4.7, -1.2], "r²SCAN+rVV10": [2.75, 2.75, -10.8, -5.7, -2.0], "optB88-vdW": [2.46, 2.46, -7.7, -3.1, 0.1], "RPBE": [0.22, 0.22, 13.0, 13.1, 13.1], "log10_prefactor": 18.5}], "(CH3)2NNH2*": [{"step": "(CH3)2NNH2* → CH3N(CH2)NH2* + H*", "values": "as above"}, {"step": "(CH3)2NNH2* → (CH3)2NNH2(g)", "rev-vdW-DF2": [1.32, 1.32, 4.5, 6.8, 8.3], "r²SCAN+rVV10": [1.51, 1.51, 2.5, 5.1, 6.9], "optB88-vdW": [1.35, 1.35, 4.2, 6.5, 8.1], "RPBE": [0.09, 0.09, 13.0, 13.1, 13.1], "log10_prefactor": 18.3}], "CH2CHCH2*": [{"step": "CH2CHCH2* → CH2CHCH* + H*", "rev-vdW-DF2": [0.0, 0.5, 9.0, 9.7, 10.2], "r²SCAN+rVV10": [0.09, 0.7, 6.8, 7.9, 8.7], "optB88-vdW": [0.04, 0.55, 8.4, 9.2, 9.8], "RPBE": [0.08, 0.61, 7.8, 8.7, 9.4], "bonds_at_the_saddle": "C–H 1.69 Å", "log10_prefactor": 14.1}], "CO*": [{"step": "CO* → CO(g)", "rev-vdW-DF2": [1.79, 1.79, -2.8, 0.4, 2.6], "r²SCAN+rVV10": [1.69, 1.69, -1.8, 1.2, 3.3], "optB88-vdW": [1.71, 1.71, -2.0, 1.0, 3.2], "RPBE": [1.22, 1.22, 3.2, 5.3, 6.8], "log10_prefactor": 16.1}, {"step": "CO* → C* + O*", "rev-vdW-DF2": [0.54, 2.28, -11.9, -7.7, -4.8], "r²SCAN+rVV10": [0.79, 2.39, -13.0, -8.7, -5.6], "optB88-vdW": [0.55, 2.31, -12.1, -7.9, -5.0], "RPBE": [0.97, 2.62, -15.5, -10.7, -7.3], "bonds_at_the_saddle": "C–O 1.80 Å", "log10_prefactor": 12.4}]}, "the_precursor_alone": {"about": "One dose and purge of the precursor on the clean face at 400 °C, in rev-vdW-DF2's simulation.", "gases_given_off_less_taken_up_per_nm2": {"CO(g)": 33, "H2(g)": 15, "Co(CH2CHCH2)(CO)3(g)": -11, "CH2CCH2(g)": 6.3, "C2H2(g)": 0.0054}, "left_on_each_nm2": {"C*": 14}, "one_of_its_routes": "Co(CH2CHCH2)(CO)3(g) → Co(s) + CH2CCH2(g) + 3 CO(g) + 1/2 H2(g)", "steps": [{"step": "Co(CH2CHCH2)(CO)3(g) → Co(CH2CHCH2)(CO)3*", "values": "as above"}, {"step": "Co(CH2CHCH2)(CO)3* → Co(CH2CCH2)(CO)3* + H*, with no saddle by assumption", "values": "as above"}, {"step": "Co(CH2CCH2)(CO)3* → Co(CH2CCH2)(CO)2* + CO*", "values": "as above"}, {"step": "Co(CH2CCH2)(CO)2* → Co(CH2CCH2)(CO)* + CO*", "values": "as above"}, {"step": "Co(CH2CCH2)(CO)* → Co(CH2CCH2)* + CO*", "values": "as above"}, {"step": "Co(CH2CCH2)* → Co* + CH2CCH2*", "values": "as above"}, {"step": "CH2CCH2* → CH2CCH2(g)", "values": "as above"}, {"step": "CO* → CO(g)", "times": "3", "values": "as above"}, {"step": "2 H* → H2*, with no saddle by assumption", "times": "1/2", "note": "Many starts of H2* fell apart as they relaxed on the learned potential PET-MAD, so the simulation lets it split and rejoin with no saddle, beside any path that has one. DFT didn't test that.", "reaction_energy_eV": {"rev-vdW-DF2": 0.81, "r²SCAN+rVV10": 0.94, "optB88-vdW": 0.78, "RPBE": 0.78}}, {"step": "H2* → H2(g)", "times": "1/2", "rev-vdW-DF2": [0.29, 0.29, 11.6, 12.0, 12.3], "r²SCAN+rVV10": [0.34, 0.34, 11.0, 11.6, 11.9], "optB88-vdW": [0.22, 0.22, 12.4, 12.7, 12.9], "RPBE": [0.02, 0.02, 13.0, 13.1, 13.1], "log10_prefactor": 14.6}, {"step": "Co* → Co(s)", "values": "as above"}]}, "by_thermodynamics": {"about": "Each reactant's most favourable overall reaction by itself or with the film, whatever its rate, among the calculated solids and this network's gases, by rev-vdW-DF2's free energy at 300 °C.", "Co(CH2CHCH2)(CO)3": {"reaction": "Co(CH2CHCH2)(CO)3(g) → Co(s) + 13/4 C(s) + 3/2 CO2(g) + 5/4 CH4(g)", "electronic energy, and free energy at 200, 300 and 400 °C with each gas at 1 bar, in eV": {"rev-vdW-DF2": [-2.87, -3.62, -3.77, -3.91], "r²SCAN+rVV10": [-3.17, -3.92, -4.06, -4.2], "optB88-vdW": [-2.8, -3.55, -3.69, -3.83], "RPBE": [-2.43, -3.18, -3.33, -3.47]}, "agreement": "The functionals agree on the sign at 300 °C, where they differ by up to 0.73 eV, or 20% of its mean size."}, "(CH3)2NNH2": {"reaction": "(CH3)2NNH2(g) → N2(g) + 2 CH4(g)", "electronic energy, and free energy at 200, 300 and 400 °C with each gas at 1 bar, in eV": {"rev-vdW-DF2": [-1.71, -3.26, -3.54, -3.81], "r²SCAN+rVV10": [-1.76, -3.32, -3.59, -3.87], "optB88-vdW": [-1.83, -3.38, -3.66, -3.94], "RPBE": [-2.3, -3.86, -4.13, -4.41]}, "agreement": "The functionals agree on the sign at 300 °C, where they differ by up to 0.59 eV, or 16% of its mean size."}}, "decomposition_in_the_gas": {"method": "Single points in Gaussian bases in our DFT code, on PBE0-D3(BJ) structures, for the single steps that a search with the learned potential OrbMol-v2 found likeliest. Saddles have transition-state theory's rates, and bonds that break without one a ceiling, from rejoining at every collision. The rates are for 10 Pa of the vapour in 100 Pa of N2, and are forward ones alone, so less is lost where the products rejoin. Surfaces, chains and routes of several steps aren't counted, and can be far faster. Against 5 measured rates of silanes' and aluminium alkyls' eliminations at high pressure, the rates were off by a mean factor of 18.1 in ωB97M-V, 19.8 in PBE0-D3(BJ) and 86.0 in r²SCAN-D4. As free-energy barriers, in ωB97M-V, 8 differences between them of over 0.2 eV (0.68 on average) were 29% off, and 100% had the right sign. So ωB97M-V missed our pass mark (tenfold, with differences under 50% off and 85% right in sign). No transition metal's rate was checked, nor the slowing at low pressure. These rates aren't in the simulation.", "Co(CH2CHCH2)(CO)3": {"fastest_at_400_°C": "Co(CH2CHCH2)(CO)3 → Co(CH2CHCH2)(CO)2 + CO", "log10 of a ceiling on the calculated channels' forward rate per second at 200, 300 and 400 °C": {"ωB97M-V": [5.6, 6.3, 6.6], "PBE0-D3(BJ)": [4.8, 5.8, 6.3], "r²SCAN-D4": [3.1, 4.9, 5.8], "ωB97M(2)": [0.8, 3.6, 5.1], "CCSD(T)": [4.6, 5.7, 6.3]}}, "(CH3)2NNH2": {"fastest_at_400_°C": "(CH3)2NNH2 → N(CH3)2 + NH2", "log10 of a ceiling on the calculated channels' forward rate per second at 200, 300 and 400 °C": {"ωB97M-V": [-9.6, -4.9, -1.7], "PBE0-D3(BJ)": [-8.5, -4.0, -1.1], "r²SCAN-D4": [-6.3, -2.5, 0.1], "ωB97M(2)": [-10.2, -5.3, -2.0], "CCSD(T)": [-9.4, -4.7, -1.6]}}}}, "simulated_growth": {"about": "Simulated every 25 °C. Growth is the metal's atoms a nm² in the last cycle, and counts from 0.15. It's unlimited, as in chemical vapour deposition, if it's over 30 or if a dose of the precursor by itself still deposits over a quarter as much after 200 to 1,900 s of it, on the shared steps, which lack any traps or routes that this cycle's add. That deposit may then still be changing, by tenfold or more. What one reactant deposits otherwise is named at about that share, and etching is a net loss of the metal. Such rates assume an endless supply of gas. Self-limited growth needn't be saturated, since the cycle may clear the residues that stop a reactant by itself. A window is where growth is self-limited, the metal's share of the deposit is within 9 at.% of the film's, the precursor doesn't go on depositing with its residues, and no foreign solid is named. One is named only if it's favoured at the end of every dose (in unlimited growth, of the precursor's), among the elements and the incomplete set of compounds, nearly all binary, that were calculated. The face also has to hold over one atom a nm² of each of its foreign elements, even if only in whole ligands, so a solid may be favoured within a window too. Of several, the one that gains most for each of its atoms is named, though another may be more stable. All four functionals put every checked deposition from a halide, a carbonyl or RuO4 too far uphill, by about half of its enthalpy's mean size, so a lack of growth, or etching, may be false even where they agree.", "doubt": "With no Hubbard U, rev-vdW-DF2 forms CoO from its elements with a static energy of -1.58 eV, 32% less in size than r²SCAN+rVV10's -2.33, so it may miss an oxide. The precursor's carbon has no sink in the model's main runs, so any that stays shuts the face, and limits the growth by assumption. A lack of deposition by the precursor alone, or a window's upper end, is therefore no sign that it's stable. In the other limit, if its carbon can also become graphite with no barrier, which may be too easy, the precursor alone first goes on depositing at 100 °C in rev-vdW-DF2. Only bare C atoms and chains become graphite, so any other fragments can jam the face, and delay that by over 100 K. Near or below the simulated amounts of C*, DFT's layers rebuild the face or react, so their saturation is unsure, and a real face may go on reacting.", "rev-vdW-DF2": {"outcomes": {"50 to 650 °C": "no growth of Co, with solid C favoured"}, "°C": [100, 150, 200, 250, 300, 350, 400], "Co in a cycle": [0, 0, 0, 0, 0, 0, 0], "Co from the precursor alone, with no sink for its carbon": [0, 0, 0, 0, 0, 0, 0], "Co from the precursor alone, if its residues can form solids, and its carbon graphite, with no barrier": [0.38, 13, 200, 3300, 31000, 150000, 150000], "C left in broken ligands by its first dose": [7.3, 14, 14, 14, 14, 14, 14], "at_400_°C_where_the_cycles_give_no_growth": {"left_on_each_nm2": {"C*": 14}, "most_limiting_step": "None was found within a few cycles, but making C2H2* → C2H2(g) ten times faster both ways helps later. Over the last 20 of 200 more cycles the mean growth is 0.00071 with that haste, and 8.9e-06 without. No other step was followed so long."}}, "r²SCAN+rVV10": {"outcomes": {"50 to 175 °C": "no growth of Co, with solid C favoured", "200 °C": "unlimited growth, with solid C favoured", "225 to 650 °C": "unlimited growth, with solid C favoured; the precursor by itself deposits more if its residues can form Co3C (which is unstable to its elements at 300 °C, and so stands for an impure film)"}, "°C": [100, 150, 200, 250, 300, 350, 400], "Co in a cycle": [0, 0.035, 0.17, 0.7, 6.2, 14, 17], "Co from the precursor alone, with no sink for its carbon": [0, 0.021, 0.24, 2.0, 8.5, 14, 17], "the same if its residues can form solids": [0, 0.022, 0.29, 2.8, 12, 23, 30], "Co from the precursor alone, if its residues can form solids, and its carbon graphite, with no barrier": [0, 0.32, 8.5, 110, 1400, 13000, 80000], "C left in broken ligands by its first dose": [6.7, 10, 9.7, 9.7, 10, 10, 10], "at_175_°C_where_the_cycles_give_no_growth": {"left_on_each_nm2": {"C2H2*": 2.5, "CHC*": 1.6, "C*": 0.75, "C2*": 0.48}, "most_limiting_step": "C2H2* → C2H2(g), in the dose and purge of Co(CH2CHCH2)(CO)3. Its barrier on the bare face is 3.12 eV. Made ten times faster both ways, it raises the growth a few cycles later from 0.079 to 0.33, the most of 9 tried that pile up no residue. Over the last 20 of 200 more cycles the mean growth is 0.34 with that haste, and 0.078 without."}}, "optB88-vdW": {"outcomes": {"50 to 650 °C": "no growth of Co, with solid C favoured"}, "°C": [100, 150, 200, 250, 300, 350, 400], "Co in a cycle": [0, 0, 0, 0, 0, 0, 0], "Co from the precursor alone, with no sink for its carbon": [0, 0, 0, 0, 0, 0, 0], "Co from the precursor alone, if its residues can form solids, and its carbon graphite, with no barrier": [0.075, 11, 78, 1800, 26000, 160000, 150000], "still_changing_in_the_last_cycle": "50 to 75 °C", "C left in broken ligands by its first dose": [8.7, 15, 14, 14, 14, 14, 14], "at_400_°C_where_the_cycles_give_no_growth": {"left_on_each_nm2": {"C*": 14}, "most_limiting_step": "C2H2* → C2H2(g), in the dose and purge of Co(CH2CHCH2)(CO)3. Its barrier on the bare face is 2.76 eV. Made ten times faster both ways, it raises the growth a few cycles later from 0.00046 to 0.0014, the most of 17 tried that pile up no residue. Over the last 20 of 200 more cycles the mean growth is 0.46 with that haste, and 0.00046 without."}}, "RPBE": {"outcomes": {"50 to 650 °C": "no growth of Co, with solid C favoured"}, "°C": [100, 150, 200, 250, 300, 350, 400], "Co in a cycle": [0.0054, 0.0064, 0.008, 0.01, 0.014, 0.019, 0.027], "Co from the precursor alone, with no sink for its carbon": [0.0054, 0.0064, 0.0079, 0.011, 0.014, 0.019, 0.027], "Co from the precursor alone, if its residues can form solids, and its carbon graphite, with no barrier": [0.0078, 0.72, 5.1, 5.6, 4.4, 3.6, 3.1], "C left in broken ligands by its first dose": [3.1, 3.5, 3.3, 3.3, 3.3, 3.2, 3.1], "at_400_°C_where_the_cycles_give_no_growth": {"left_on_each_nm2": {"C*": 4.3, "C2*": 2.5}, "most_limiting_step": "Co(CH2CHCH2)(CO)3* → Co(CH2CHCH2)(CO)2* + CO*, in the dose and purge of Co(CH2CHCH2)(CO)3. Its barrier on the bare face is 0.13 eV. Made ten times faster both ways, it raises the growth a few cycles later from 0.027 to 0.12, the most of 17 tried that pile up no residue. Over the last 20 of 200 more cycles the mean growth is 0.12 with that haste, and 0.026 without."}}, "rev-vdW-DF2, if every adsorbate crowds every other": {"50 to 450 °C": "no growth of Co, with solid C favoured", "475 to 525 °C": "no growth of Co, with solid C favoured; the precursor by itself deposits more if its residues can form Co3C (which is unstable to its elements at 300 °C, and so stands for an impure film)", "550 to 650 °C": "unlimited growth, with solid C favoured; the precursor by itself deposits more if its residues can form Co3C (which is unstable to its elements at 300 °C, and so stands for an impure film)"}}, "one_simulated_cycle": {"about": "Cycle 100 of rev-vdW-DF2's simulation at 400 °C, on each nm². Only the largest amounts are given.", "doses": [{"dose": "Co(CH2CHCH2)(CO)3", "gases_given_off_less_taken_up": {}, "left_after_its_purge": {"C*": 14}}, {"dose": "(CH3)2NNH2", "gases_given_off_less_taken_up": {}, "left_after_its_purge": {"C*": 14}}]}, "simulated_window_up_to_400_°C": {"rev-vdW-DF2": "none", "r²SCAN+rVV10": "none", "optB88-vdW": "none", "RPBE": "none", "agreement": "No functional has one.", "rev-vdW-DF2, if every adsorbate crowds every other": "none", "rev-vdW-DF2, if the steps whose tops weren't found have no barrier": "none"}}